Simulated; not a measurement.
{"formula": "BaPdS2", "space_group": "Cmcm", "property": "effective masses", "method": {"name": "r²SCAN+rVV10 without spin–orbit coupling or phonons, as the bare bands' conductivity masses, averaged over each edge's carriers at 300 K", "program": "The DFT code and BoltzTraP2 26.3.1"}, "notes": ["A carrier's mass is the harmonic mean over directions.", "The distance to the next band is the least at one k-point, among the states within 0.1 eV of the edge.", "Values are capped at 50 mₑ. A heavier mass is only rough, and the interpolation's noise can make it far too light."], "caution": "Some of these results are doubtful; see the notes after them.", "structure": {"cell": {"a": 6.783, "b": 10.661, "c": 5.6}, "sites": [["Ba", "4c", 0, 0.3497, 0.25], ["Pd", "4a", 0, 0, 0], ["S", "8g", 0.2373, 0.0965, 0.25]], "relaxed_in": "r²SCAN+rVV10", "starting_structure": "a calculated one from the Materials Project"}, "values": {"electron_mass_mₑ": 0.59, "electron_masses_by_direction_mₑ": {"along c": 0.38, "along a": 0.75, "along b": 0.88}, "electron_density_of_states_mass_mₑ": 0.6, "effective_density_of_conduction_states_at_300_K_per_cm3": 1.2e+19, "conduction_bottom_at": "Γ", "distance_to_the_next_conduction_band_eV": 1.29, "hole_mass_mₑ": 1.4, "hole_masses_by_direction_mₑ": {"along c": 0.51, "along a": 4.5, "along b": "over 50"}, "hole_density_of_states_mass_mₑ": 3.8, "effective_density_of_valence_states_at_300_K_per_cm3": 1.8e+20, "valence_top_at": "Γ", "distance_to_the_next_valence_band_eV": 0.36}, "ground_state": {"method": "r²SCAN+rVV10", "program": "dft", "energy_above_hull_meV_per_atom": 15, "magnetic_order": "none"}, "notes_on_the_results": {"notes": ["Holes, whose edge lies at Γ: 0.51 mₑ along c, 4.46 along a and 130 along b, with a harmonic mean of 1.38. Their density-of-states mass, with all bands and valleys, is 3.78 mₑ. At the edge's own wavevector, the next band lies 0.57 eV lower. Among the states within 0.1 eV of the edge, that vertical distance falls to about 0.36 eV.", "The gap of these bands, 0.32 eV, is well under HSE06's with spin–orbit coupling, 1.19, so their edges may be other states than the real ones, or have other shapes.", "The remaining notes are on the crystal's structure and ground state.", "In r²SCAN+rVV10, a gap as narrow as this crystal's is often half the real one, or less."], "on_the_method": {"known_error": "These bands' gap is far from HSE06's, which our tests don't cover, and a light band's mass can then be off by a factor of two or more."}}, "run_times": {"this_property": ["r²SCAN+rVV10 single point with band energies (8 atoms, 120 k-points, bands at 54 k-points): 10 s on 4 vCPUs (AMD EPYC).", "r²SCAN+rVV10 single point with band energies, 5 runs (8 atoms, 120 k-points): from 7 s (bands at 178 k-points) to 10 s (bands at 320 k-points) on 16 vCPUs (AMD EPYC), summing to 43 s.", "BoltzTraP2, band interpolation and Boltzmann transport (8 atoms, 3 bands, 676 irreducible k-points): 18 s on 4 vCPUs (Intel Xeon).", "Together these used 13 vCPU-minutes."]}}